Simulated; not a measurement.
{"formula": "MnRh3Ga4", "space_group": "P4/mmm", "property": "electric field gradients and quadrupole couplings", "method": {"name": "r²SCAN", "program": "dft", "known_error": "In our tests on 74 crystals, none a known magnet or with a U, 83 quadrupole couplings lay typically 10% from the measured ones, but small ones can be far off, and in four salts with nearly degenerate d orbitals Fe's Mössbauer splittings were mostly 1.6 to 3 times too large."}, "notes": ["The gradients are for atoms at rest. Vzz is the tensor's principal value of largest size. A coupling is the size of eQVzz/h, for the isotope's tabulated quadrupole moment Q (Stone, IAEA, INDC(NDS)-0833, 2021). A site's number counts its element's sites in the structure's order.", "The gradients are those of the magnetic state, whose order, uneven filling of the orbitals or slight distortion can give a site a gradient or an asymmetry that the structure's symmetry forbids. Where it makes a site's atoms differ, the largest is given. An NQR line leaves out the hyperfine field of that order, which would split it.", "The remaining notes are on the crystal's structure and ground state.", "r²SCAN can give a metal moments that are too large, or that the real one lacks, and can choose the wrong order."], "caution": "Some of these results are doubtful; see the notes after them.", "structure": {"cell": {"a": 2.953, "c": 12.543}, "sites": [["Mn", "1a", 0, 0, 0], ["Rh", "1b", 0, 0, 0.5], ["Rh", "2g", 0, 0, 0.2563], ["Ga", "2h", 0.5, 0.5, 0.1307], ["Ga", "2h", 0.5, 0.5, 0.3768]], "relaxed_in": "r²SCAN", "starting_structure": "a calculated one from the Alexandria database"}, "values": {"sites": {"Mn": {"Vzz_1e21_V_per_m2": 3.08, "asymmetry": 0.0, "isotope": "55Mn", "quadrupole_coupling_size_MHz": 24.6, "highest_NQR_line_MHz": 7.38}, "Rh1": {"Vzz_1e21_V_per_m2": 2.07, "asymmetry": 0.0}, "Rh2": {"Vzz_1e21_V_per_m2": 2.23, "asymmetry": 0.0}, "Ga1": {"Vzz_1e21_V_per_m2": -1.89, "asymmetry": 0.0, "Vzz_axis": "along c", "isotope": "69Ga", "quadrupole_coupling_size_MHz": 7.81, "highest_NQR_line_MHz": 3.91}, "Ga2": {"Vzz_1e21_V_per_m2": -0.44, "asymmetry": 0.0, "Vzz_axis": "along c", "isotope": "69Ga", "quadrupole_coupling_size_MHz": 1.82, "highest_NQR_line_MHz": 0.909}}}, "ground_state": {"method": "r²SCAN", "program": "dft", "energy_above_hull_meV_per_atom": 41, "magnetic_order": "ferromagnetic"}, "notes_on_the_results": {"notes": ["By Löwdin's projections, Ga1's p orbital along the axis of Vzz holds 0.82 electrons, and the two across it 0.77 each on average; Ga2's p orbital along the axis of Vzz holds 0.73 electrons, and the two across it 0.72 each on average. These counts move charge from anions to cations, so they compare only between sites with like neighbours, and to about 0.03 electron. In our tests an imbalance of under 0.2 electron followed the gradient poorly.", "At Mn, Rh1 and Rh2, a coarser mesh of k-points may change the gradient by up to a quarter, or by 0.04 × 10²¹ V/m² where it is small."]}, "run_times": {"this_property": ["r²SCAN single point with electric field gradients, 2 runs (8 atoms, spin-polarised): 43 s (1,734 k-points) and 76 s (3,600 k-points) on 16 vCPUs (AMD EPYC).", "r²SCAN single point (8 atoms, 800 k-points, spin-polarised): 91 s on 4 vCPUs (AMD EPYC).", "Together these used 38 vCPU-minutes."]}}